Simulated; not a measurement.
{"title": "H(g) + F* → HF(g), at a surface Si atom on F-covered Si(001)-2×1", "sort": "abstraction by a radical", "process": "epitaxy on Si from the vapour, or its doping, pretreatment or contamination", "equation": "H(g) + F* → HF(g)", "surface": "F-covered Si(001)-2×1: rows of dimers, eight to a cell. Each dangling bond bears F. The site is a surface Si atom. In the equation, * marks a group on the surface.", "molecules": ["atomic hydrogen"], "series": [{"series": "abstraction by a radical, as the crystal changes (reaction: H(g) + F* → HF(g); face: (001)-2×1; cover of the other sites: F)", "what_changes": "the crystal", "here": "Si, at a surface Si atom"}, {"series": "abstraction by a radical, as the face changes (reaction: H(g) + F* → HF(g); crystal: Si; cover of the other sites: F; at a surface Si atom)", "what_changes": "the face", "here": "(001)-2×1"}], "method": {"slab": "The slab has 7 atomic layers, and was built at the bulk's r²SCAN+rVV10 lattice constants. Its lowest two layers are held, as is the underside's ending of H. The top's reconstruction and cover were chosen, and weren't tested against others. For this record DFT relaxed all but the 64 held atoms of the slab's 160 (Si₁₁₂H₃₂F₁₆), in a periodic cell of 15.37 by 15.37 Å at 90° (2.36 nm²) that is 22.5 Å high.", "dft": "Plane-wave PAW DFT in our DFT code, with a cutoff of 570 eV (around which the plane waves fade out), the single k-point (0.25, 0.25), Gaussian smearing of 0.02 eV and a dipole correction. Each gas is one molecule in a box, at the same cutoff. Structures were converged on r²SCAN+rVV10's own forces, to 0.03 eV/Å unless a doubt says otherwise, by our optimiser, in which a learned potential only chooses the next point. Each energy is then a single point with a search for lower electronic states, magnetic ones included. The values in HSE06-D3(BJ), rev-vdW-DF2, RPBE and ωB97M-V are such single points on r²SCAN+rVV10's structures, and not those methods' own minima or saddles. RPBE has no dispersion term, so can put a state that dispersion binds, as it does a large adsorbed molecule, far too high.", "search": "Paths were searched with the potential PET-MAD (PET-MAD-S 1.6, learned from r²SCAN without spin), with D3(BJ) added. From 1 choice of reacting atoms it relaxed 240 poses with the bonds half made, tried to climb from 34 of them to saddles, and drove the bonds from 78 other starts, and found 0 paths. A path, or another reaction altogether, may exist.", "zero_point_terms": "They are harmonic, from the vibrations of 6 atoms at and around the reacting bonds, with all the others held. Each is for r²SCAN+rVV10's own states, and needn't suit a method whose value is between others."}, "known_errors": ["This sort of step missed our check against measurements. Against 3 measured activation energies for an H atom to take hydrogen from silicon or diamond, with zero-point terms added and the lowest of our mechanisms for each, r²SCAN+rVV10 was off by 0.15 eV on average (131% of their mean size), and too low in each. Most of that error is diamond's, as silicon has almost no barrier.", "In 94 random steps of this kind, a second search with two to four times the tries found a path more than 0.1 eV lower, or one with no barrier, in 6, where barriers averaged 1.0 eV. Six slower ones hadn't ended, and neither search can find a mechanism that wasn't among its routes.", "On our structures, mostly of non-metals, VASP's single points repeated 133 of r²SCAN+rVV10's barriers to 0.008 eV on average (1% of their mean size), and 159 reaction energies to 0.012 eV (1%). A finer k-mesh moved such values by under 0.01 eV on average (under 1%), and by 0.17 eV at most.", "Energies are electronic ones, extrapolated to no smearing, with no zero-point, thermal or entropy terms and no spin–orbit coupling. They hold for this slab and coverage, and the slab's size wasn't varied for this case."], "reacting_bonds": {"where_the_product's_search_began": "the radical bonds to the F atom", "bonds_to_form": ["H161–F159"], "bonds_to_break": ["Si11–F159"]}, "outcome": "No path for this step was found, so the barrier is unknown. One search ended thus: “The search with the potential found no path.” The product is the lowest that a separate search with the potential found, relaxed by DFT.", "values": [{"quantity": "barrier", "definition": "No path was found.", "eV": null}, {"quantity": "reaction energy", "definition": "The energy of the products apart less that of the reactants apart. It's negative where the step releases energy.", "eV": {"r²SCAN+rVV10": -0.24, "HSE06-D3(BJ)": -0.35, "rev-vdW-DF2": -0.4, "RPBE": -0.48, "ωB97M-V": -0.16}, "agreement": "The slab's 4 methods with dispersion agree on the sign, and span 0.24 eV, or 100% of r²SCAN+rVV10's value. RPBE, without dispersion, has the same sign as r²SCAN+rVV10.", "zero_point_term_to_add_eV": {"r²SCAN+rVV10": 0.18}}], "states": {"about": "All of these are r²SCAN+rVV10's, unless a key names another method. An atom's number is its place in the cell, and a bonded neighbour is any atom within about 1.3 times the sum of the covalent radii, which at a saddle can be a mere contact. Stiff vibrations are the harmonic ones above 1300 cm⁻¹, of the atoms around the reacting bonds alone. Bader's charges are left out where their basins were doubtful, and on a slab with covalent bonds between like atoms, where their signs can mislead. Löwdin's are on another scale, and are too positive by the electrons that their orbitals miss, as their mean shows. Atoms' moments are Hirshfeld's. A slab's gap and edges are those of the whole thin slab at its k-points, surface states and underside included, so they aren't the material's own. Those points omit Γ, so they can overstate even the slab's gap, and serve only to compare states. Where a molecule has no bound empty level, its LUMO is a state of its box. The dipole is the whole cell's, and is positive where its positive end is on top.", "in_order": [{"state": "the surface before the step", "is": "a minimum", "lengths_Å": {"Si11–F159": 1.6}, "bonded_neighbours_Å": {"Si11": "F159 1.60, Si27 2.35, Si23 2.35, Si12 2.42", "F159": "Si11 1.60"}, "loewdin_charges_e": {"Si11": 0.69, "F159": -0.46, "mean of all atoms": 0.04}, "gap_eV": {"r²SCAN+rVV10": 1.78, "HSE06-D3(BJ)": 2.25}, "band_edges_from_the_vacuum_eV": {"r²SCAN+rVV10": {"highest_filled": -6.9, "lowest_empty": -5.12}, "HSE06-D3(BJ)": {"highest_filled": -7.28, "lowest_empty": -5.03}}, "dipole_e_Å": -1.89}, {"state": "the arriving gas", "is": "an atom of H", "bonded_neighbours_Å": {"H161": "none"}, "loewdin_charges_e": {"H161": 0.0, "mean of all atoms": 0.0}, "moments_muB": {"molecule": 1.0, "H161": 1.0}}, {"state": "the surface after the step", "is": "a minimum", "bonded_neighbours_Å": {"Si11": "Si27 2.34, Si23 2.34, Si12 2.40"}, "loewdin_charges_e": {"Si11": 0.04, "mean of all atoms": 0.04}, "moments_muB": {"cell": 1.0, "Si11": 0.6}, "gap_eV": {"r²SCAN+rVV10": 1.21, "HSE06-D3(BJ)": 1.54}, "band_edges_from_the_vacuum_eV": {"r²SCAN+rVV10": {"highest_filled": -6.56, "lowest_empty": -5.35}, "HSE06-D3(BJ)": {"highest_filled": -6.84, "lowest_empty": -5.3}}, "dipole_e_Å": -1.77}, {"state": "the leaving gas", "is": "a molecule of HF", "lengths_Å": {"H161–F159": 0.92}, "stiff_vibrations_per_cm": [4094], "bonded_neighbours_Å": {"F159": "H161 0.92", "H161": "F159 0.92"}, "loewdin_charges_e": {"F159": -0.46, "H161": 0.53, "mean of all atoms": 0.04}, "homo_lumo_gap_eV": {"r²SCAN+rVV10": 9.74, "HSE06-D3(BJ)": 10.74}}]}, "structures": {"about": "Positions in Å of the reacting groups and the atoms that hold them, with the vacuum along +z. The slab is periodic in its plane, so two bonded atoms may be printed a cell apart. The minima and saddles are r²SCAN+rVV10's.", "the surface before the step": "Si11 8.40 7.69 14.97; Si12 10.82 7.69 14.97; Si23 7.77 5.77 13.77; Si27 7.77 9.61 13.77; F159 7.85 7.69 16.48", "the surface after the step": "Si11 8.42 7.69 14.93; Si12 10.82 7.69 14.97; Si23 7.77 5.76 13.77; Si27 7.77 9.61 13.77"}, "run_times": ["relaxations with the learned potential PET-MAD and D3(BJ) (160 atoms): 35 s on 8 vCPUs (AMD EPYC).", "search for the step's paths with the learned potential PET-MAD and D3(BJ), 2 runs (161 atoms): 7,376 to 10,167 s each on 16 vCPUs (AMD EPYC).", "search for the lowest product with the learned potential PET-MAD and D3(BJ), 2 runs (161 atoms): 89 to 119 s each on 16 vCPUs (AMD EPYC, Intel Xeon).", "r²SCAN+rVV10 relaxation in our DFT code, with the learned potential PET-MAD choosing the steps, 4 runs (159 to 160 atoms): 90 to 570 s each on 16 vCPUs (AMD EPYC, Intel Xeon).", "r²SCAN+rVV10 single point in our DFT code, with a search for lower electronic states, 4 runs (159 to 160 atoms): 169 to 410 s each on 16 vCPUs (AMD EPYC, Intel Xeon).", "r²SCAN+rVV10 relaxation of a molecule in our DFT code, with the learned potential PET-MAD choosing the steps, 3 runs (1 to 2 atoms): 15 to 53 s each on 8 vCPUs (AMD EPYC, Intel Xeon).", "r²SCAN+rVV10 single point of a molecule in our DFT code, with a search for lower electronic states, 3 runs (1 to 2 atoms): 29 to 44 s each on 8 vCPUs (AMD EPYC, Intel Xeon).", "rev-vdW-DF2 single point of a molecule in our DFT code, with a search for lower electronic states, 3 runs (1 to 2 atoms): 19 to 23 s each on 8 vCPUs (AMD EPYC, Intel Xeon).", "RPBE single point of a molecule in our DFT code, with a search for lower electronic states, 3 runs (1 to 2 atoms): 12 to 16 s each on 8 vCPUs (AMD EPYC, Intel Xeon).", "HSE06-D3(BJ) single point of a molecule in our DFT code, with a search for lower electronic states, 3 runs (1 to 2 atoms): 15 to 24 s each on 8 vCPUs (AMD EPYC, Intel Xeon).", "ωB97M-V single point of a molecule in our DFT code, with a search for lower electronic states, 3 runs (1 to 2 atoms): 34 to 66 s each on 8 vCPUs (AMD EPYC, Intel Xeon).", "rev-vdW-DF2 single point in our DFT code, with a search for lower electronic states, 4 runs (159 to 160 atoms): 101 to 175 s each on 16 vCPUs (AMD EPYC, Intel Xeon).", "RPBE single point in our DFT code, with a search for lower electronic states, 4 runs (159 to 160 atoms): 88 to 134 s each on 16 vCPUs (AMD EPYC, Intel Xeon).", "HSE06-D3(BJ) single point in our DFT code, with a search for lower electronic states, 2 runs (159 to 160 atoms): 25 to 27 s each on one H200.", "ωB97M-V single point in our DFT code, with a search for lower electronic states, 2 runs (159 to 160 atoms): 81 to 86 s each on one H200.", "r²SCAN+rVV10 force constants by finite differences in our DFT code, 4 runs (159 to 160 atoms): 518 to 1,472 s each on 16 vCPUs (AMD EPYC, Intel Xeon).", "r²SCAN+rVV10 force constants by finite differences in our DFT code, 3 runs (1 to 2 atoms): 31 to 48 s each on 8 vCPUs (AMD EPYC, Intel Xeon).", "r²SCAN+rVV10 search for saddles and their ends in our DFT code, with the learned potential PET-MAD choosing the steps (161 atoms): 4,368 s on 16 vCPUs (Intel Xeon).", "HSE06-D3(BJ) single point in our DFT code, with a search for lower electronic states, 2 runs (159 to 160 atoms): 24 to 25 s each on one H100.", "ωB97M-V single point in our DFT code, with a search for lower electronic states, 2 runs (159 to 160 atoms): 82 to 88 s each on one H100."]}